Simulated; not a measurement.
{"formula": "ScMnCoB2", "space_group": "I-4m2", "property": "orbital make-up of the electronic states", "method": {"name": "r²SCAN, with Löwdin's projections of the states", "program": "our DFT code", "known_error": "In our tests on 61 crystals, our DFT code and VASP agreed within 0.05 eV on a centre and 1 point on a share nine times in ten, but another choice of orbitals often changes a share by 10 to 60% of itself, and typically moves a centre by 0.1 eV, or by 0.3 for an early metal's d and 0.7 for a metal's p."}, "notes": ["Our DFT code projects the states on free atoms' orbitals, made orthogonal by Löwdin's method, and our own script averages over energy, so counts and shares are approximate.", "A shell's centre is the mean energy of the middle 80% of its filled states, over all its element's atoms, and its marks are the means around their 10% and 90% points. Its count includes its share of the bonds, so a formally empty shell has one too.", "Energies are from the Fermi level, and states are counted down to −12 eV, or −17 for Sc 3d and B 2p. A shell may have gaps between its marks, so its centre is a mean and needn't be a level. Weight in a distant band can pull a mark far out, and the centre too.", "Densities of states are of both spins, and are converged to about 5%, except beside narrow peaks and in dips. Those at the Fermi level are averaged over about 0.1 eV, so beside a steep edge they take in its tail.", "The rest of the states lies in shells that aren't named, such as most elements' outer s, or in no orbital, as between the atoms. Most metals' empty p shells aren't projected on, so their neighbours' counts and shares take in part of that weight.", "The d shell of Sc is wide enough to take in part of the neighbours' states, so its weight in the filled states and at the Fermi level can be too high.", "The remaining notes are on the crystal's structure and ground state.", "r²SCAN puts the magnetic metals Cr, Fe and Co too low in energy beside many of their compounds, so one that has been made can seem unstable, most of all where that element is among its competing phases.", "r²SCAN can give a metal moments that are too large, or that the real one lacks, and can choose the wrong order."], "structure": {"cell": {"a": 3.416, "c": 9.039}, "sites": [["Sc", "2a", 0, 0, 0], ["Mn", "2c", 0, 0.5, 0.25], ["Co", "2d", 0, 0.5, 0.75], ["B", "4e", 0, 0, 0.3987]], "relaxed_in": "r²SCAN", "starting_structure": "a calculated one from the Alexandria database"}, "values": {"filled_shells": {"Sc 3d": {"electrons_per_atom": 1.9, "centre_eV": -2.77, "lower_mark_eV": -7.4, "upper_mark_eV": -0.4}, "Mn 3d": {"electrons_per_atom": 5.7, "centre_eV": -2.63, "lower_mark_eV": -5.0, "upper_mark_eV": -0.9}, "Co 3d": {"electrons_per_atom": 7.7, "centre_eV": -2.59, "lower_mark_eV": -4.6, "upper_mark_eV": -1.0}, "B 2p": {"electrons_per_atom": 2.7, "centre_eV": -3.53, "lower_mark_eV": -6.7, "upper_mark_eV": -1.1}}, "states_at_the_fermi_level_per_eV_per_atom": 0.42, "mean_states_per_eV_per_atom_in_ranges_from_the_fermi_level": {"−1.5 to 0 eV": 0.57, "−0.3 to 0 eV": 0.43, "0 to 0.3 eV": 0.48, "0 to 1.5 eV": 0.59}, "shares_at_the_fermi_level_percent": {"Co 3d": 31, "Mn 3d": 24, "B 2p": 19, "Sc 3d": 19, "the rest": 7}, "states_at_the_fermi_level_per_eV_per_atom_of_its_element": {"Sc 3d": 0.4, "Mn 3d": 0.5, "Co 3d": 0.66, "B 2p": 0.2}}, "ground_state": {"method": "r²SCAN", "program": "our DFT code", "energy_above_hull_meV_per_atom": 91, "magnetic_order": "antiferromagnetic"}, "notes_on_the_results": {"notes": ["Within 1.5 eV of the Fermi level the density of states, per eV and atom and averaged over about 0.1 eV, is highest (1.11) at +1.10 eV. Within 1.5 eV of the Fermi level it is lowest (0.30) at +0.70 eV."]}, "run_times": {"this_property": ["Our DFT code, r²SCAN single point with density of states (10 atoms, 400 k-points, 2,888-point k-mesh for the density of states, spin-polarised): 40 s on 16 vCPUs (AMD EPYC)."]}}